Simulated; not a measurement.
{"formula": "HgVSe2", "space_group": "P6_3/mmc", "property": "magnetic ground state among collinear orders", "method": {"name": "r²SCAN+rVV10", "program": "dft", "known_error": "On metals of V to Ni other than oxides and halides in our tests, it told rightly whether a magnet has a net moment or is an antiferromagnet in 82 of 96, made strong magnets' net moments 14% too large on average, and gave moments to 13 of 22 that have no magnetic order. Its competing phases and elements may have used any of our builds. Put on one zero, their energies agreed within 0.13 meV per atom in nine of ten, but about one magnetic run in fifty ended in another state."}, "notes": ["The moments are spins alone, and a site's is that within a sphere whose radius is about 0.4 of its atom's shortest bond.", "The values with spin–orbit coupling rest on a further run, with no atom moved and the spins started along c. All the others leave it out.", "Plain r²SCAN's moments in the antiferromagnetic metals that we tested were about right where the measured ones are large, but 1 to 2 μB too high where those are about 2 μB or less. Plain r²SCAN also gives moments, small or large, to many metals that have no magnetic order.", "Without a U, r²SCAN+rVV10 can turn an insulating sulfide or selenide with moments into a metal, as r²SCAN did GaV₄S₈ in our tests, though most such metals had no gap in HSE06 either."], "caution": "Some of these results are doubtful; see the notes after them.", "values": {"magnetic_order": "antiferromagnetic", "kind_of_order_is_decided_in_this_method": false, "net_moment_μB_per_formula_unit": 0.0, "site_moments_μB": {"V": [1.03, -1.03], "Se": [0.09, -0.09]}, "with_spin_orbit": {"sizes_of_spin_moments_μB": {"V": 1.04}}, "without_it_on_the_same_k_points": {"sizes_of_spin_moments_μB": {"V": 1.04}}, "list_of_orders_from_another_structure_or_filling": [{"order": "the ground state's order (spins opposed in none of the V–V pairs at 3.32 Å, none at 5.75 Å and all at 9.34 Å)", "energy_meV_per_magnetic_atom": -1.3}, {"order": "spins opposed in none of the V–V pairs at 3.32 Å, none at 5.75 Å and half at 9.34 Å", "energy_meV_per_magnetic_atom": -0.7}, {"order": "parallel spins", "energy_meV_per_magnetic_atom": 0}, {"order": "spins opposed in 1/3 of the V–V pairs at 3.32 Å, 2/3 at 5.75 Å and half at 9.34 Å", "energy_meV_per_magnetic_atom": 35}]}, "structure": {"cell": {"a": 3.324, "c": 18.692}, "sites": [["Hg", "2a", 0, 0, 0], ["V", "2b", 0, 1, 0.25], ["Se", "4f", "-1/3", "1/3", 0.1653]], "relaxed_in": "r²SCAN+rVV10", "starting_structure": "a calculated one, made by putting other elements into a structure from the Materials Project or the Crystallography Open Database and relaxing it with the learned potential PET-OMat"}, "ground_state": {"method": "r²SCAN+rVV10", "program": "dft", "energy_above_hull_meV_per_atom": 80}, "notes_on_the_results": {"notes": ["By their coarse meshes of k-points, the list's energies can be several meV off.", "The runs in the list of orders had another structure, spin state or filling of the orbitals than the ground state, so their energies don't measure the coupling of its spins.", "The crystal's relaxation moved far from the starting structure.", "Another structure of this formula, one from OQMD in space group P-6m2, lies 7 meV per atom below the crystal.", "The magnetic order is undecided, since the lowest states are too close to rank with confidence. One of them has a net moment of 1.0 μB per formula unit, and the values are for another. Spins are parallel out to 8.79 Å, and opposed in all of the V–V pairs at 9.35 Å and in all at 9.92 Å. The spins form alternating (001) layers, 9.3 Å apart.", "This is the lowest state found from 18 collinear starts. The list's distances and energies, per V, are from rougher runs with fewer k-points, on one structure close to the final one. With the two compared states relaxed and with the full k-points, this state lies 1.8 meV per V below parallel spins. The list leaves out further states, from +95 up.", "Parallel spins gain 69 meV per V by a distortion that changes the crystal's symmetry, to which an opposed order led, and the comparison allows for that."]}}